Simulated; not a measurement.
{"material": "amorphous SiO₂/largely crystalline HfO₂ with an oxide layer of 50% Ce and 50% Sc", "family": "dipole layers between amorphous silica and largely crystalline hafnia", "design": {"dopant": "Sc", "codopant": "Ce", "share": 50}, "added_cations_1e14_per_cm2": {"Ce": 3.63, "Sc": 3.63}, "method": "Learned potentials made this structure. NEP89 quenched the two films, and PET-MAD relaxed them, and then, with every mass set to 25 u, melted the middle of the stack at 5000 K, held it at 3200 K for 4.5 ps, cooled it to 1400 K in 9 ps and then to 100 K, and relaxed it. r²SCAN at 500 eV (PAW, Γ point, dipole correction) then relaxed it for up to 12 steps, towards 0.12 eV/Å. Atoms tagged 0 stayed where the potentials put them, and those tagged 2 moved as one body. The undoped stacks' and crystalline oxides' values were calculated beforehand in the DFT code, with the same PAW files. A threshold shift is the vacuum step of a blank, which is the same stack with a layer of HfO₂, less this stack's.", "check_against_measurements": "This method missed its check: for six elements, differences between mean shifts were 0.32 V off, where 0.25 was allowed and predicting no change gives 0.44. That supports a large change's direction, and not its size. The other quantities are unchecked. No measured shift was compared for Ce. Measured with Sc alone, in other stacks: −0.05 V for a whole film of its oxide, with fixed charge taken out (Adachi et al., ECS Transactions 11(4), 157, 2007).", "limits": "There is no silicon channel, gate metal or fixed charge, and the layer was put at the interface by hand. The potentials have no explicit long-range electrostatics. PET-MAD's energies favour large dipoles more than r²SCAN's do, so it probably exaggerates differences between layers. The slab's free faces can set its gap. The melt's height is fixed by an assumed volume for each oxide, which the added thickness mostly repeats.", "note": "This is one small glass. Its step scatters from glass to glass by 0.6 to 1.2 V, depending on the layer, so only the mean of many is a prediction. A state's shares are as the DFT code divides it among the atoms, and another division would give other shares.", "zero_of_the_shifts": "The blank only adds HfO₂ to HfO₂, which should shift nothing, yet its vacuum step lies 0.26 ± 0.05 V from that of the stack with no layer, for an unknown cause. So the zero of these shifts is unsure by about that much, and those from the blank were mostly more negative than the measured ones.", "threshold_shift_of_all_cells_V": {"mean": -0.417, "standard_error": 0.062, "cells": 126, "mean_from_the_stack_with_no_layer": -0.152}, "r2SCAN": {"vacuum_step_hafnia_less_silica_eV": -1.082, "slab_gap_eV": 1.392, "highest_filled_state_shares": {"O": 0.95, "Si": 0.0, "Hf": 0.05, "Sc": 0.0, "Ce": 0.0}, "lowest_empty_state_shares": {"O": 0.04, "Si": 0.0, "Hf": 0.0, "Sc": 0.0, "Ce": 0.96}, "threshold_shift_V": -0.3, "largest_force_left_eV_per_angstrom": 0.356, "dopants": {"Ce": {"effective_coordination_number": 5.0, "oxygen_bond_angstrom": 2.229, "share_of_its_oxygens_on_Si": 0.4, "share_of_its_oxygens_on_Hf": 0.55}, "Sc": {"effective_coordination_number": 4.5, "oxygen_bond_angstrom": 2.04, "share_of_its_oxygens_on_Si": 0.6, "share_of_its_oxygens_on_Hf": 0.33}}, "Si_O_Si_bridges": 38, "oxygens_on_one_Si": 20, "O_O_bonds": 0}, "structure_from_the_learned_potentials": {"cell_angstrom": [10.5, 10.5, 29.0], "elements": "O O O O O O O O Si O Si O O O Si O Si O O Si O Si O O Si Si Si O O O Si O O O Si O Si O O O Si O O O O O O O O Si Si Si Si O Si O O O O Si O O Si O Si O Si O O O Si Si Hf O O Hf Hf O O O O Hf O O O O O Hf O Hf O O O O Hf O O Hf O Hf O Hf O O O O O O Hf O O O O Hf Hf Hf O Hf O O Hf O O O Hf O Hf O O O Hf Hf O O Hf O Hf O O O Hf O Hf O Sc O Ce O O Ce Ce Sc O Sc O O O O Sc Ce O O O O O O", "tags": "0010101011011011001010000001111001010101011010001010001011110011101010112121222212122121111211212112121222112222121121221121221221221121111212111111111111111111111111", "positions_angstrom": [[5.346, 7.885, 5.522], [6.791, 5.822, 5.922], [8.154, 9.822, 10.292], [0.037, 2.566, 6.738], [5.974, 6.125, 12.02], [3.437, 4.273, 8.157], [4.082, 0.329, 12.102], [1.665, 0.792, 5.77], [5.285, 10.309, 13.106], [9.449, 1.398, 9.922], [1.586, 2.216, 6.532], [7.348, 5.167, 9.993], [8.112, 7.454, 11.521], [2.336, 8.826, 7.268], [7.959, 0.788, 9.555], [1.722, 3.544, 9.941], [7.77, 0.373, 6.37], [4.191, 5.452, 5.898], [4.844, 3.861, 12.493], [1.474, 7.513, 7.744], [6.358, 9.368, 12.266], [8.383, 5.905, 6.192], [7.542, 0.557, 7.966], [5.347, 9.317, 7.718], [9.937, 8.491, 5.982], [5.214, 8.133, 8.833], [2.143, 9.734, 5.907], [10.472, 2.978, 11.791], [2.28, 8.671, 14.078], [3.903, 8.221, 9.785], [7.23, 8.77, 11.035], [5.153, 6.782, 7.917], [8.458, 3.424, 8.057], [3.793, 6.299, 13.413], [2.932, 2.97, 8.972], [6.822, 10.433, 15.89], [5.375, 6.476, 6.32], [1.777, 0.657, 20.137], [8.534, 5.994, 7.817], [3.618, 5.796, 10.868], [9.028, 3.075, 6.559], [8.941, 1.028, 12.534], [9.904, 4.71, 9.714], [8.937, 9.77, 6.071], [0.731, 5.446, 11.752], [9.098, 7.178, 5.445], [3.725, 9.862, 5.466], [1.899, 6.135, 6.965], [0.886, 0.494, 11.737], [8.52, 4.809, 8.927], [7.761, 9.081, 16.045], [2.922, 4.879, 6.726], [5.168, 9.394, 6.09], [10.449, 7.977, 7.436], [5.362, 3.809, 19.181], [0.84, 8.941, 5.203], [6.782, 1.578, 10.303], [2.223, 7.778, 11.817], [2.316, 0.802, 14.79], [2.437, 7.209, 13.367], [6.382, 10.398, 5.656], [2.355, 1.893, 7.918], [2.843, 7.173, 10.418], [4.058, 2.35, 9.876], [10.068, 1.399, 11.456], [8.192, 1.866, 5.862], [4.523, 5.436, 12.195], [2.261, 3.598, 5.934], [1.659, 7.123, 9.317], [8.988, 4.465, 5.707], [0.496, 4.177, 10.783], [7.454, 5.88, 11.45], [4.153, 2.384, 23.372], [6.066, 9.431, 18.337], [2.864, 4.137, 23.742], [7.748, 5.666, 16.233], [1.488, 4.136, 22.272], [0.366, 9.386, 21.976], [8.146, 5.879, 21.782], [8.14, 9.381, 21.781], [7.548, 1.854, 17.88], [4.15, 9.384, 23.373], [0.352, 5.949, 18.759], [5.619, 5.885, 21.974], [5.304, 7.634, 23.793], [6.97, 7.671, 20.105], [2.892, 9.384, 21.79], [2.86, 2.384, 19.694], [9.59, 0.223, 19.517], [2.572, 5.908, 19.577], [4.246, 6.921, 19.229], [8.11, 7.633, 23.734], [4.312, 7.365, 16.585], [1.167, 9.557, 17.666], [1.487, 7.637, 22.274], [2.551, 5.155, 17.617], [2.859, 0.634, 23.744], [0.778, 9.364, 19.608], [9.267, 4.385, 16.723], [4.156, 5.884, 23.37], [6.742, 3.807, 20.016], [6.739, 4.136, 22.267], [9.041, 6.035, 14.765], [0.05, 7.637, 23.797], [5.306, 4.135, 23.795], [2.862, 7.637, 23.746], [10.126, 2.293, 18.329], [4.024, 4.242, 19.977], [9.398, 9.384, 23.365], [2.896, 5.888, 21.789], [0.368, 2.386, 21.976], [5.614, 9.386, 21.977], [5.449, 4.776, 17.855], [9.4, 2.385, 23.366], [2.963, 2.22, 16.025], [0.488, 4.088, 17.922], [5.302, 0.635, 23.797], [8.441, 2.322, 19.614], [8.109, 0.637, 23.73], [0.049, 0.635, 23.794], [4.155, 5.366, 16.406], [7.02, 7.647, 16.268], [8.111, 4.137, 23.743], [9.594, 8.142, 19.785], [6.732, 0.636, 22.265], [8.142, 2.393, 21.782], [7.94, 9.474, 19.586], [0.371, 5.887, 21.981], [0.053, 4.134, 23.796], [7.067, 0.696, 20.192], [1.485, 0.636, 22.272], [9.4, 5.883, 23.368], [7.757, 2.99, 14.514], [1.262, 6.404, 14.108], [6.734, 7.636, 22.264], [1.72, 7.682, 20.181], [5.883, 7.431, 18.356], [6.042, 1.26, 13.34], [9.312, 4.158, 19.667], [2.894, 2.382, 21.79], [9.034, 6.139, 19.711], [5.616, 2.386, 21.976], [5.86, 0.893, 17.466], [3.778, 0.373, 17.123], [5.221, 2.054, 11.326], [9.653, 1.383, 15.25], [10.066, 0.591, 17.138], [5.112, 2.126, 16.003], [2.138, 2.46, 17.842], [9.793, 3.514, 14.643], [3.225, 9.232, 16.068], [8.016, 0.761, 14.182], [1.583, 3.97, 20.023], [2.265, 10.443, 12.956], [4.846, 2.251, 18.844], [8.682, 9.245, 14.729], [3.628, 3.916, 15.139], [8.582, 9.376, 17.461], [5.727, 3.25, 14.468], [9.936, 6.712, 13.03], [6.408, 8.059, 9.858], [8.508, 5.142, 12.389], [1.008, 3.359, 15.827], [4.688, 9.597, 14.39], [7.707, 6.207, 18.208], [6.054, 5.064, 15.362]]}, "structure_after_r2SCAN": {"cell_angstrom": [10.5, 10.5, 29.0], "elements": "O O O O O O O O Si O Si O O O Si O Si O O Si O Si O O Si Si Si O O O Si O O O Si O Si O O O Si O O O O O O O O Si Si Si Si O Si O O O O Si O O Si O Si O Si O O O Si Si Hf O O Hf Hf O O O O Hf O O O O O Hf O Hf O O O O Hf O O Hf O Hf O Hf O O O O O O Hf O O O O Hf Hf Hf O Hf O O Hf O O O Hf O Hf O O O Hf Hf O O Hf O Hf O O O Hf O Hf O Sc O Ce O O Ce Ce Sc O Sc O O O O Sc Ce O O O O O O", "tags": "0010101011011011001010000001111001010101011010001010001011110011101010112121222212122121111211212112121222112222121121221121221221221121111212111111111111111111111111", "positions_angstrom": [[5.346, 7.885, 5.522], [6.791, 5.822, 5.922], [8.365, 9.72, 9.993], [0.037, 2.566, 6.738], [6.057, 6.322, 11.908], [3.437, 4.273, 8.157], [4.492, 0.406, 12.051], [1.665, 0.792, 5.77], [5.783, 10.425, 12.963], [9.743, 1.252, 9.718], [1.586, 2.216, 6.532], [7.335, 5.131, 9.98], [8.322, 7.428, 11.284], [2.336, 8.826, 7.268], [8.191, 0.754, 9.454], [1.722, 3.514, 9.963], [7.77, 0.373, 6.37], [4.191, 5.452, 5.898], [5.218, 3.908, 12.23], [1.474, 7.513, 7.744], [6.717, 9.388, 12.124], [8.383, 5.905, 6.192], [7.542, 0.557, 7.966], [5.347, 9.317, 7.718], [9.937, 8.491, 5.982], [5.214, 8.133, 8.833], [2.143, 9.734, 5.907], [10.424, 2.762, 11.722], [2.983, 8.715, 13.796], [3.907, 8.227, 9.787], [7.457, 8.755, 10.846], [5.153, 6.782, 7.917], [8.458, 3.424, 8.057], [3.925, 6.153, 13.308], [2.932, 2.97, 8.972], [7.822, 10.231, 15.479], [5.375, 6.476, 6.32], [2.742, 0.618, 19.789], [8.534, 5.994, 7.817], [3.729, 5.753, 10.744], [9.028, 3.075, 6.559], [9.361, 0.392, 12.23], [9.892, 4.719, 9.803], [8.937, 9.77, 6.071], [0.762, 5.073, 12.063], [9.098, 7.178, 5.445], [3.725, 9.862, 5.466], [1.899, 6.135, 6.965], [1.372, 0.558, 11.479], [8.52, 4.809, 8.927], [8.63, 8.792, 15.728], [2.922, 4.879, 6.726], [5.168, 9.394, 6.09], [10.449, 7.977, 7.436], [6.345, 3.773, 18.795], [0.84, 8.941, 5.203], [7.122, 1.617, 10.268], [2.19, 7.579, 11.749], [2.897, 0.764, 14.692], [2.666, 7.206, 13.289], [6.382, 10.398, 5.656], [2.355, 1.893, 7.918], [2.889, 7.106, 10.355], [4.114, 2.357, 9.824], [10.378, 1.162, 11.245], [8.192, 1.866, 5.862], [4.708, 5.442, 12.028], [2.261, 3.598, 5.934], [1.672, 7.082, 9.299], [8.988, 4.465, 5.707], [0.469, 4.052, 10.839], [7.534, 5.939, 11.386], [5.142, 2.347, 23.024], [7.0, 9.387, 17.967], [3.853, 4.1, 23.394], [8.411, 5.325, 16.178], [2.477, 4.099, 21.924], [1.355, 9.35, 21.628], [9.134, 5.842, 21.434], [9.129, 9.344, 21.433], [8.565, 1.606, 17.487], [5.139, 9.347, 23.025], [1.329, 5.885, 18.417], [6.608, 5.848, 21.626], [6.293, 7.597, 23.445], [7.856, 7.686, 19.795], [3.881, 9.348, 21.442], [3.869, 2.326, 19.369], [10.511, 0.161, 19.168], [3.487, 5.863, 19.236], [5.128, 6.883, 18.801], [9.099, 7.596, 23.386], [4.982, 7.357, 16.143], [1.996, 9.578, 17.314], [2.476, 7.6, 21.926], [3.461, 5.069, 17.307], [3.848, 0.598, 23.396], [1.69, 9.357, 19.274], [10.042, 4.149, 16.518], [5.145, 5.847, 23.022], [7.73, 3.729, 19.616], [7.728, 4.099, 21.919], [9.591, 5.688, 14.64], [1.04, 7.6, 23.449], [6.295, 4.098, 23.447], [3.851, 7.6, 23.398], [11.097, 2.159, 18.01], [5.018, 4.207, 19.59], [10.388, 9.347, 23.017], [3.885, 5.851, 21.441], [1.357, 2.35, 21.628], [6.604, 9.35, 21.629], [6.466, 4.767, 17.457], [10.389, 2.349, 23.018], [3.864, 2.111, 15.788], [1.42, 3.982, 17.633], [6.291, 0.599, 23.449], [9.4, 2.243, 19.265], [9.098, 0.6, 23.382], [1.038, 0.598, 23.446], [4.959, 5.368, 16.028], [7.777, 7.439, 16.107], [9.1, 4.101, 23.395], [10.523, 8.09, 19.462], [7.721, 0.599, 21.917], [9.131, 2.356, 21.434], [8.876, 9.431, 19.233], [1.36, 5.85, 21.633], [1.042, 4.097, 23.448], [8.019, 0.652, 19.853], [2.474, 0.599, 21.924], [10.389, 5.846, 23.02], [8.479, 2.953, 14.243], [1.453, 6.666, 14.147], [7.723, 7.599, 21.916], [2.654, 7.663, 19.817], [6.831, 7.384, 18.094], [6.578, 1.365, 13.051], [10.328, 4.065, 19.336], [3.883, 2.345, 21.442], [10.07, 6.07, 19.422], [6.605, 2.35, 21.629], [6.761, 0.786, 17.069], [4.66, 0.346, 16.89], [5.472, 2.125, 11.113], [10.403, 1.285, 14.77], [10.834, 0.569, 16.698], [6.034, 2.037, 15.638], [3.082, 2.472, 17.56], [10.612, 3.572, 14.348], [3.898, 9.186, 15.86], [8.566, 0.939, 13.906], [2.573, 3.911, 19.706], [2.672, 10.515, 12.819], [5.851, 2.218, 18.437], [9.465, 8.551, 14.358], [4.44, 3.811, 14.876], [9.526, 9.193, 17.066], [6.44, 3.307, 14.085], [10.054, 6.838, 13.002], [6.434, 8.082, 9.815], [8.495, 5.233, 12.417], [1.807, 3.3, 15.574], [5.359, 9.804, 14.36], [8.668, 6.117, 18.024], [6.758, 5.06, 15.001]]}, "run_times": ["melt and quench of 2 cells with the learned potential PET-MAD, 64 runs (166 atoms): 2,159 to 4,455 s each on 4 vCPUs (AMD EPYC, Intel Xeon).", "r²SCAN relaxation, 127 runs (166 atoms): 387 to 5,953 s each on 16 vCPUs (AMD EPYC, Intel Xeon).", "HSE06 single point, 4 runs (166 atoms): 468 to 1,099 s each on 16 vCPUs (AMD EPYC, Intel Xeon)."]}